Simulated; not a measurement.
{"formula": "TiGeTe4", "space_group": "Cmc2_1", "property": "electric field gradients and quadrupole couplings", "method": {"name": "r²SCAN+rVV10", "program": "dft", "known_error": "In our tests on 74 crystals, 83 quadrupole couplings of various elements lay typically 10% from the measured ones, and within 25% four times in five, though small ones can be far off."}, "notes": ["The gradients are for atoms at rest. Vzz is the tensor's principal value of largest size. A coupling is the size of eQVzz/h, for the isotope's tabulated quadrupole moment Q (Stone, IAEA, INDC(NDS)-0833, 2021). A site's number counts its element's sites in the structure's order.", "Spin–orbit coupling is left out, which can move the gradients at and beside Te. In our tests it moved some heavy elements' by next to nothing, and Bi's in Bi₂Se₃ by over half."], "caution": "The crystal's structure or ground state is in some doubt; see the notes after the results.", "structure": {"cell": {"a": 3.906, "b": 16.006, "c": 10.859}, "sites": [["Ti", "4a", 0, 0.1544, 0], ["Ge", "4a", 0, 0.2696, 0.1838], ["Te", "4a", 0, 0.1206, 0.7272], ["Te", "4a", 0, 0.2254, 0.4241], ["Te", "4a", 0, 0.3952, 0.6853], ["Te", "4a", 0, 0.4754, 0.4659]], "relaxed_in": "r²SCAN+rVV10", "starting_structure": "a calculated one, made by putting other elements into a structure from the Materials Project or the Crystallography Open Database and relaxing it with the learned potential PET-OMat"}, "values": {"sites": {"Ti": {"Vzz_1e21_V_per_m2": -2.87, "asymmetry": 0.26, "Vzz_axis": "towards a neighbouring Ge", "isotope": "49Ti", "quadrupole_coupling_size_MHz": 17.2, "highest_NQR_line_MHz": 3.65}, "Ge": {"Vzz_1e21_V_per_m2": -11.0, "asymmetry": 0.36, "isotope": "73Ge", "quadrupole_coupling_size_MHz": 52.0, "highest_NQR_line_MHz": 8.57}, "Te1": {"Vzz_1e21_V_per_m2": -28.8, "asymmetry": 0.13}, "Te2": {"Vzz_1e21_V_per_m2": 25.7, "asymmetry": 0.45}, "Te3": {"Vzz_1e21_V_per_m2": 47.4, "asymmetry": 0.07}, "Te4": {"Vzz_1e21_V_per_m2": 61.9, "asymmetry": 0.07}}}, "ground_state": {"method": "r²SCAN+rVV10", "program": "dft", "energy_above_hull_meV_per_atom": 8, "magnetic_order": "none"}, "notes_on_the_results": {"notes": ["The remaining notes are on the crystal's structure and ground state.", "In r²SCAN+rVV10, a gap as narrow as this crystal's is often half the real one, or less."]}, "run_times": {"this_property": ["r²SCAN+rVV10 single point with electric field gradients (12 atoms, 120 k-points): 40 s on 4 vCPUs (AMD EPYC)."]}}